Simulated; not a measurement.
{"formula": "Ba2PtIrN2", "space_group": "Pmmm", "property": "Mössbauer parameters", "of": {"nucleus": "193Ir"}, "method": {"name": "r²SCAN", "program": "dft", "known_error": "These runs use's own PAW data, which differ from the ground state's."}, "notes": ["Spin–orbit coupling is left out, which can move the gradients at and beside Pt and Ir. In our tests it moved some heavy elements' by next to nothing, and Bi's in Bi₂Se₃ by over half."], "caution": "The crystal's structure or ground state is in some doubt; see the notes after the results.", "values": {"sites": {"Ir": {"isomer_shift_mm_per_s": 1.88, "quadrupole_splitting_mm_per_s": -8.53, "Vzz_1e21_V_per_m2": -55.3, "asymmetry": 0.08, "Vzz_axis": "along a (towards a neighbouring N)"}}}, "structure": {"cell": {"a": 3.786, "b": 3.844, "c": 8.588}, "sites": [["Ba", "2q", 0, 0, 0.2539], ["Pt", "1f", 0.5, 0.5, 0], ["Ir", "1h", 0.5, 0.5, 0.5], ["N", "1b", 0.5, 0, 0], ["N", "1g", 0, 0.5, 0.5]], "relaxed_in": "r²SCAN", "starting_structure": "a calculated one from the Open Quantum Materials Database"}, "ground_state": {"method": "r²SCAN", "program": "dft", "energy_above_hull_meV_per_atom": 57, "magnetic_order": "none"}, "notes_on_the_results": {"notes": ["The parameters are for atoms at rest. Velocities are for the γ ray of 73 keV. The splitting has the sign of eQVzz, for the ground level's tabulated quadrupole moment Q of +751 mb (Stone, IAEA, INDC(NDS)-0833, 2021).", "By Löwdin's projections in the DFT code, Ir's d orbitals hold 7.77 electrons, and dxy + dx²−y² − (dxz + dyz)/2 − dz² is +0.99, with z along the axis of Vzz. These counts move charge from anions to cations, so they compare only between sites with like neighbours, and to about 0.03 electron. A positive imbalance makes Vzz more positive, but uneven p orbitals, which aren't counted, often outweigh it.", "The isomer shift is against Ir metal, from the density at the nucleus by a straight line that is fitted to the measured shifts of 7 sites. So few sites make the known error itself unsure, and five of them are complex ions, which we calculated in salts of our own choice.", "The remaining notes are on the crystal's structure and ground state.", "The crystal lies 57 meV per atom above another structure of this formula, one from our own calculations in space group I4/mmm."]}, "run_times": {"this_property": ["r²SCAN single point with electric field gradients (6 atoms, 3,136 k-points): 97 s on 4 vCPUs (Intel Xeon).", "r²SCAN single point with electric field gradients on a coarser k-mesh as a check (6 atoms, 1,440 k-points): 59 s on 4 vCPUs (Intel Xeon).", "r²SCAN single point (6 atoms, 648 k-points): 20 s on 4 vCPUs (AMD EPYC).", "Together these used 12 vCPU-minutes."]}}